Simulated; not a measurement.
{"step": "TiF4* + H* → TiF3* + HF*", "covered_by": "H*, 24 in the cell, or 17.1 a nm²", "face": "Al₃Ti(110)", "about": "Part of a network of reactions for the thermal atomic layer deposition of Al3Ti on itself. The slab was cut from the crystal at rev-vdW-DF2's lattice (a = 3.833, c = 8.610 Å), and is 8.1 Å thick, with its lowest 57% of atoms held and Al outermost. In rev-vdW-DF2 it had the lowest surface energy of 23 endings of 9 low-index faces that aren't polar, each in its smallest cell, at chemical potentials midway between those of the film's equilibria with its two neighbouring solids. In rev-vdW-DF2's tests of this slab with Cl, CO and an adatom, a finer k-mesh than the energies' moved an energy of adsorption by up to 0.03 eV (1.9%), a wider cell (where the site was the same) by 0.007 eV (0.5%), and more held layers by 0.07 eV (4.5%), where the percentages are of those energies' mean size.", "method": "Plane-wave PAW DFT in our DFT code. rev-vdW-DF2 made the structures and vibrations, from starts that learned potentials proposed, and r²SCAN+rVV10, optB88-vdW and RPBE are single points on those structures. optB88-vdW is close kin to rev-vdW-DF2, so their agreement shows little. RPBE has no dispersion, so it binds large fragments too weakly, to the slab and to each other. A star marks what is adsorbed. Energies are electronic, with no zero-point energy unless they say so. PET-MAD ran with D3 dispersion. The slab is Al66Ti18, with its lowest 48 atoms held, in a cell of 1.40 nm² by 25 Å, with a dipole correction. Its k-mesh is 2×2 shifted for structures and 3×3 shifted for energies, which are extrapolated from a Gaussian smearing of 0.2 eV. Each energy had a search for lower electronic states. rev-vdW-DF2's also tested for a magnet, and the other methods have spin only where it found one. In a bond or a structure the slab's atoms are marked (s) and the layer's (l), and z is from the slab's highest atom under the layer alone. Atoms count as bonded within 1.22 times the sum of their covalent radii plus 0.1 Å, and hollows of different stacking aren't told apart. Wavenumbers are with the slab held still, so by the reduced mass the stretch of a bond to one of its atoms is too low, by up to about half where that atom is much the lighter. The layer is held still too, so the stretch of a heavy atom's bond to one of its light atoms can be several times too low. The layer's copies are spectators, and whatever the equation names is added to them. Every structure has that same count, which stay whole on the slab but are arranged anew, and its energy is taken against the layer alone, as its own search arranged it, which needn't be the lowest way. What is added can squeeze the spectators into the rest of a small cell, which can cost more than on a wide face at this coverage. Only a metal atom that is added, bare or in a complex, may bond to spectators, and not if one of its ligands is their like. Any other bond to one counts as another species, and so as another step. Whether such a layer would form, or last at a process's temperature, isn't tested here. Each reactant and product is at its lowest found, in a cell of its own with the whole layer. But TiF4* was sought by landing the free molecule, so a lower form may lie behind a barrier. A path may pass through such a form, and the values still count from the given one.", "the_layer_alone_in_rev-vdW-DF2": {"copies_by_their_bonds": {"H to 2 Al": 11, "H to 1 Al and 1 Ti": 8, "H to 2 Al and 1 Ti": 5}}, "search": "The learned potential PET-MAD began 18 scans and 40 guesses with the bonds half made, tried tops in 160 further arrangements of the spectators, and refined the lowest. DFT tried 2 of its lowest paths, and a lower one may exist. Moves between sites, of the spectators too, are taken to be faster than the step.", "known_errors": ["Against 15 barriers of small molecules on Ru, Rh, Ir and NiAl, derived from measurements (three are those of functionals that match molecular beams, one of them RPBE), the mean absolute error was 0.41 eV (46% of the mean size) in rev-vdW-DF2, 0.50 (55%) in r²SCAN+rVV10, 0.35 (39%) in optB88-vdW and 0.16 (18%) in RPBE. On average rev-vdW-DF2 put the 7 from the gas 0.56 eV (77%) too low, the 5 splittings on the surface 0.29 eV (31%) too low and the 3 recombinations 0.28 eV (22%) too high. In rev-vdW-DF2, 29 differences between them of over 0.2 eV (0.87 on average) were 58% off, and 86% had the right sign. So rev-vdW-DF2 missed our pass mark (0.2 eV and 25%, with differences under 50% off and 85% right in sign). RPBE met it. Trends between faces are barely tested. No measured case had a halogen, a precursor or a large ligand, or was on Mo or a silicide.", "In all 26 whole reactions that were checked against tabulated enthalpies (of metal halides, carbonyls and RuO₄), all four methods put the way from the gaseous precursor to the film too far uphill, by a mean 1.6 to 1.9 eV a molecule (47% to 57% of the mean size). Their spread doesn't show this error, and how it's shared among the steps is unknown.", "That check is of clean faces. Among spectators only two values were checked, water's binding among O on Ru and CO's barrier to burning among O on Rh (with 0.44 of a layer, against the measured 0.5), and the mean absolute error was 0.18 eV (20% of the mean size) in rev-vdW-DF2, 0.33 (37%) in r²SCAN+rVV10, 0.18 (21%) in optB88-vdW and 0.27 (30%) in RPBE. These are too few for a pass.", "A lower arrangement may exist. A fragment that is no step's reactant has seldom had such a start.", "Of 161 random states and tops on covered faces, a search twice as long from another seed found one lower by over 0.1 eV for 29 (18%), by 1.12 eV at most, and only a higher one for 25. It found one for 1 of the 2 that had none.", "In 14 random cases with no spin in the narrower cells, VASP's r²SCAN+rVV10 gave the saddles' heights over their two ends within 0.008 eV of this program's on average (1.0% of their mean size), and 0.04 eV at worst."], "outcome": "On the lowest proposed path DFT couldn't converge this step's saddle, so the barrier is only an estimate, which may be too high or too low. The top is no stationary point: DFT relaxed it with its reacting coordinates held where PET-MAD's path was highest, and with springs on any other bond within the adsorbate that was about to part. ", "top_above_the_reactants_eV": {"clean": {"rev-vdW-DF2": 2.33, "r²SCAN+rVV10": 2.38, "optB88-vdW": 2.4, "RPBE": 1.91}}, "in_rev-vdW-DF2": {"apart": {"TiF4*": "F to 1 Al; Ti to a spectator's H", "H*": "H to 2 Al"}, "at_the_top": {"bonds_to_the_slab_Å": {"Ti1–Al(s)": [2.69, 2.76, 2.8, 2.99, 3.12], "F2–Al(s)": [1.83], "F3–Al(s)": [1.8]}, "own_bonds_Å": {"Ti1–F2": 2.06, "Ti1–F3": 2.09, "Ti1–F4": 1.86, "F5–H6": 0.96}, "bader_charge_e": -0.96, "bader_charges_e": {"Ti1": 1.5, "F2": -0.86, "F3": -0.85, "F4": -0.69, "F5": -0.78, "H6": 0.72}, "work_function_eV": {"the_layer_alone": 4.11, "with_it": 4.42}, "moment_of_the_cell_μB": 0.87, "wavenumbers_cm-1": "27i 43 55 92 127 141 186 199 212 288 335 363 396 418 558 582 778 3365", "to_the_nearest_spectators_Å": ["Ti1–H(l) 1.87", "F2–H(l) 2.43", "F3–H(l) 2.46"]}}, "notes": ["TiF4* is bound differently on the clean face (Ti to 4 Al and 1 Ti; F to 1 Al (×4)), so the two faces' values are of unlike states."], "doubts": ["Some of these results are doubtful; see the notes after them."], "notes_on_the_results": {"doubts": ["The clean face's top has a moment in r²SCAN+rVV10 that differs from rev-vdW-DF2's by over 2 μB, so that energy may include the slab's own magnetism.", "Another path has a saddle in rev-vdW-DF2, at +0.88 eV from this top.", "On the clean face, the new bond has already formed in the minimum before the top. DFT didn't follow the way there, so the barrier may be too low."]}, "run_times": ["a search for a fragment's layers with the learned potential PET-MAD (117 atoms): 3,284 s on 16 vCPUs (AMD EPYC).", "anneals by molecular dynamics, and relaxations with a learned potential, and not DFT (108 atoms): 107 s on one shared H100.", "relaxations with a learned potential, and not DFT (108 atoms): 2 s on one shared H100.", "rev-vdW-DF2 relaxation of a slab in our DFT code, 5 runs (108 atoms): 65 to 114 s each on 16 vCPUs (AMD EPYC, Intel Xeon).", "rev-vdW-DF2 single point on a slab in our DFT code, with a search for lower electronic states, 3 runs (108 atoms): 61 to 296 s each on 16 vCPUs (AMD EPYC, Intel Xeon).", "a search for a fragment's poses with the learned potential PET-MAD (89 atoms): 712 s on 16 vCPUs (Intel Xeon).", "a search for a step's saddles with the learned potential PET-MAD, 2 runs (90 to 114 atoms): 1,066 to 2,982 s each on 16 vCPUs (AMD EPYC).", "a search for a fragment's poses among spectators with the learned potential PET-MAD (113 atoms): 1,074 s on 16 vCPUs (AMD EPYC).", "rev-vdW-DF2 search for a saddle and its ends in our DFT code, with the learned potential PET-MAD choosing the steps (114 atoms): 8,681 s on 16 vCPUs (Intel Xeon).", "r²SCAN+rVV10 single point on a slab in our DFT code, with a search for lower electronic states (108 atoms): 105 s on 16 vCPUs (AMD EPYC).", "optB88-vdW single point on a slab in our DFT code, with a search for lower electronic states (108 atoms): 50 s on 16 vCPUs (AMD EPYC).", "RPBE single point on a slab in our DFT code, with a search for lower electronic states (108 atoms): 63 s on 16 vCPUs (Intel Xeon).", "rev-vdW-DF2 single point on a slab in our DFT code, with a search for lower electronic states (114 atoms): 206 s on 32 vCPUs (Intel Xeon).", "r²SCAN+rVV10 single point on a slab in our DFT code, with a search for lower electronic states (114 atoms): 254 s on 32 vCPUs (Intel Xeon).", "optB88-vdW single point on a slab in our DFT code, with a search for lower electronic states (114 atoms): 176 s on 32 vCPUs (Intel Xeon).", "RPBE single point on a slab in our DFT code, with a search for lower electronic states (114 atoms): 66 s on 32 vCPUs (AMD EPYC).", "rev-vdW-DF2 force constants of an adsorbate by finite differences in our DFT code (114 atoms): 1,087 s on 16 vCPUs (Intel Xeon)."]}